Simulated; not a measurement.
{"formula": "Ca4Mg3Cu2", "space_group": "C2/m", "property": "Bader charges", "method": {"name": "r²SCAN, with Bader's analysis of the density", "program": "our DFT code", "known_error": "In our tests on over 100 crystals, our DFT code's and VASP's mean charges of an element differed by 0.01 e in the median, and by about 0.3 e at most, in perchlorates, where our DFT code's match a calculation with all the electrons."}, "notes": ["Sites are numbered by element in the order of the structure's list, and are given only where an element's atoms differ by 0.05 e or more.", "A Bader charge is not an oxidation state: in a salt it's usually smaller, and in an alloy it also counts how the atoms share the space.", "Our own script averages the atoms' charges, and gives any maximum of the density on a bond between two like atoms of a non-metal or metalloid to those atoms.", "Electrons between the atoms, as in an electride, count as an atom's unless the density has a maximum there."], "structure": {"cell": {"a": 15.215, "b": 4.066, "c": 8.484, "beta": 105.48}, "sites": [["Ca", "4i", 0.3018, 0, 0.8132], ["Ca", "4i", 0.4256, 0, 0.2675], ["Mg", "2a", 0, 0, 0], ["Mg", "4i", 0.1027, 0, 0.4301], ["Cu", "4i", 0.2824, 0, 0.4566]], "relaxed_in": "r²SCAN", "starting_structure": "a calculated one from the Alexandria database"}, "values": {"mean_charges_e": {"Ca": 1.18, "Mg": -0.35, "Cu": -1.84}, "charges_of_unlike_sites_e": {"Ca1": 1.22, "Ca2": 1.14, "Mg1": -1.71, "Mg2": 0.33}, "mean_basin_volumes_Å3": {"Ca": 20.0, "Mg": 34.7, "Cu": 34.5}}, "ground_state": {"method": "r²SCAN", "program": "our DFT code", "energy_above_hull_meV_per_atom": 42, "magnetic_order": "none"}, "run_times": {"this_property": ["Our DFT code, r²SCAN single point with Bader charges (9 atoms, 400 k-points): 10 s on 16 vCPUs (AMD EPYC)."]}}